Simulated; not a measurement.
{"formula": "Zr4PdCu3", "space_group": "Cm", "property": "relaxed structure and formation energy", "method": {"name": "r²SCAN", "program": "dft", "known_error": "On alloys and other crystals with few anions or none in our tests, it missed measured formation enthalpies by 0.05 eV per atom and volumes by 1.5% on average. Its competing phases and elements may have used any of our builds. Put on one zero, their energies agreed within 0.13 meV per atom in nine of ten, but about one magnetic run in fifty ended in another state."}, "notes": ["A learned potential took the relaxation's first steps, and DFT finished it. No distortion of lower symmetry was looked for, except any that an order of spins or orbitals brings, so the crystal may be unstable against one.", "The hull is built from a list of measured and predicted phases of these elements, in the same method. Most of those were relaxed by a learned potential and then loosely by DFT, which in a few left the potential's cell as it was.", "In our tests the cohesive energies of 22 transition metals missed by 0.4 eV per atom on average, and a compound carries its elements' errors in proportion.", "The states at the Fermi level are averaged over about 0.1 eV.", "A label such as Zr1 counts that element's sites, in the structure's order.", "The formation energy is relative to ω-Zr (lower in r²SCAN than its usual form), fcc Pd (ferromagnetic in r²SCAN, unlike the real metal; the moments lower that metal by about 10 meV per Pd atom) and fcc Cu.", "Our list of phases has no other structure of this formula, so none was compared."], "structure": {"cell": {"a": 6.672, "b": 8.359, "c": 5.249, "beta": 103.34}, "sites": [["Zr", "2a", 0, 0, 0], ["Zr", "2a", 0.4921, 0, 0.0262], ["Zr", "4b", 0.1263, 0.2807, 0.6046], ["Pd", "2a", 0.8846, 0, 0.4584], ["Cu", "2a", 0.3041, 0, 0.47], ["Cu", "4b", 0.2805, 0.2459, 0.1558]], "relaxed_in": "r²SCAN", "before_relaxation": {"source": "a calculated one, made by putting other elements into a structure from the Materials Project or the Crystallography Open Database and relaxing it with the learned potential PET-OMat", "space_group": "Cm", "cell": {"a": 6.521, "b": 8.499, "c": 5.411, "beta": 106.43}, "sites": [["Zr", "2a", 0, 0, 0], ["Zr", "2a", 0.4995, 0, 0.0165], ["Zr", "4b", 0.1443, 0.2739, 0.6104], ["Pd", "2a", 0.8914, 0, 0.459], ["Cu", "2a", 0.3237, 0, 0.4634], ["Cu", "4b", 0.2858, 0.2454, 0.1585]]}}, "values": {"formation_energy_eV_per_atom": -0.268, "energy_above_hull_meV_per_atom": 30, "cohesive_energy_eV_per_atom": 5.09, "band_gap_eV": 0.0, "states_at_fermi_level_per_eV_per_atom": 0.71, "unenhanced_sommerfeld_coefficient_mJ_per_K2_per_mol_of_atoms": 1.67, "density_g_per_cm3": 7.72, "volume_Å3_per_atom": 17.8, "magnetic_order": "none", "dimensions_of_bonding": 3, "is_polar": true, "nearest_neighbours_Å": {"Cu–Cu": 2.62, "Pd–Cu": 2.65, "Zr–Cu": 2.67, "Zr–Pd": 2.69}, "neighbours": {"Zr1": "2 Pd at 2.69 and 2.77 Å, 5 Cu (2 at 2.77 and 3 at 2.81 Å) and 6 Zr at 3.25 to 3.42 Å", "Zr2": "6 Cu at 2.67 to 2.90 Å, 1 Pd at 3.04 Å and 8 Zr at 3.16 to 3.72 Å", "Zr3": "2 Pd at 2.74 and 2.85 Å, 5 Cu (3 at 2.79, 1 at 2.85 and 1 at 2.90 Å) and 8 Zr at 3.16 to 3.72 Å", "Pd": "3 Cu (2 at 2.65 and 1 at 2.79 Å) and 7 Zr at 2.69 to 3.04 Å", "Cu1": "2 Cu at 2.62 Å, 1 Pd at 2.79 Å and 7 Zr at 2.79 to 2.90 Å", "Cu2": "1 Cu at 2.62 Å, 1 Pd at 2.65 Å and 7 Zr at 2.67 to 2.90 Å"}, "lowest_mixture_of_other_formulas": [{"formula": "Zr7Cu10", "space_group": "Cmce", "share_of_atoms": 0.637, "formation_energy_eV_per_atom": -0.183, "structure_is_from": "the Materials Project"}, {"formula": "Zr2Pd", "space_group": "I4/mmm", "share_of_atoms": 0.338, "formation_energy_eV_per_atom": -0.49, "structure_is_from": "the Materials Project"}, {"formula": "ZrPd", "space_group": "Cmcm", "share_of_atoms": 0.025, "formation_energy_eV_per_atom": -0.68, "structure_is_from": "the Materials Project"}], "energy_above_that_mixture_meV_per_atom": 30}, "notes_on_the_results": {"notes": ["No lower state came from starting with parallel or opposed spins. The first, coarse run had moments, which died in the relaxation."]}, "run_times": {"relaxation_and_ground_state": ["The learned potential PET-MAD, first guess at the structure, which DFT may not use (8 atoms): 10 s on 4 vCPUs (Intel Xeon).", "r²SCAN single point, 10 runs: from 12 s (8 atoms, 288 k-points, light settings) to 2.5 min (16 atoms, 144 k-points, spin-polarised, light settings) on 4 vCPUs, summing to 11 min.", "r²SCAN relaxation (8 atoms, 270 k-points, spin-polarised, 9 steps): 1.9 min on 16 vCPUs (Intel Xeon).", "r²SCAN relaxation (8 atoms, 270 k-points, spin-polarised, 11 steps): 4.5 min on 4 vCPUs (Intel Xeon 6975P-C).", "r²SCAN single point with band energies (8 atoms, 336 k-points, bands at 438 k-points): 42 s on 4 vCPUs (AMD EPYC 9R45).", "Together these used 96 vCPU-minutes."]}}